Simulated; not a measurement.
{"material": "amorphous In₂O₃", "defect": "C in place of O", "method": "These results are calculated by density functional theory, in the hybrid HSE06 unless a key names another functional. The film is modelled by 6 periodic cells, with no surface, which were chosen from 8 for a low energy and a wide gap. First the learned potential PET-MAD-S 1.6 quenched them from the melt at about 60 K/ps, with springs to keep hot anions from pairing. r²SCAN then aged each by keeping whichever of over 100 local disturbances lowered it, and r²SCAN+rVV10 relaxed it to zero stress. Plain r²SCAN then relaxed its atoms once more. Each site is a random O atom of a cell. The film only relaxes about the defect, and isn't melted or annealed with it, so an impurity that was there during growth may be bonded otherwise. Our plane-wave PAW DFT code relaxed each charge at fixed volume and spin, first in r²SCAN (500 eV) from distorted starts and from the neighbouring charges' structures, and then in HSE06 (450 eV) from the best of those, at the k-point (¼, ¼, ¼), with Γ too for the band edges. Spin–orbit coupling and zero-point motion are left out. Charged cells have Kumagai and Oba's correction, and vertical levels that of Gake et al., both in our own code, with the film's dielectric constants from perturbation theory in r²SCAN, at Γ in one to three of its cells.", "known_error": "In our tests, mostly on vacancies, H and main-group guests in oxides and nitrides, a site's thermodynamic level in HSE06 moved by 0.05 eV in VASP at the same structures (root mean square), by 0.2 in a cell four times as large, and by 0.2 with 60% more starts, which moved a mean of six sites by 0.1. Most hardly moved, and a few by 1 eV or more. Those starts moved HSE06's vertical levels by 0.4 eV, and formation energies in both HSE06 and r²SCAN by 0.2, apart from two sites in Si₃N₄. Where we compared them, HSE06's gaps of such cells lay from about 1.5 eV under measured ones (SiO₂ and AlN) to about 1 over (Nb₂O₅), so whether a level near an edge is in a real film's gap isn't settled.", "check_against_measurements": "In HSE06, eleven vertical levels in amorphous oxides were 0.9 eV from measured absorption, photoemission and detrapping energies (root mean square), which misses our bar of 0.6, though an absorption also has the attraction that these leave out. The error in a change was 1.2 eV, against 2.1 for predicting none. HSE06's thermodynamic levels in two silicate glasses failed against redox potentials in melts: under 80% of pairs were in order, and changes were worse than predicting none. A melt compensates each charge and these cells don't, and the errors follow the defect's charge, by about 1 eV for each unit.", "definitions": "A level is the Fermi level at which two relaxed charges are equal in energy, whatever barrier lies between them. A vertical level keeps the atoms of its first charge, and has no attraction between electron and hole. Each method's edges are its own highest filled and lowest empty levels of the same cell with nothing added. They can be tail states, and they and the film's own traps can lie on the miscoordinated atoms that a fast quench leaves. U is the level at which a charge gains an electron less that at which it loses one. It is given only at sites where every carrier is on or beside the defect, so its mean needn't be the difference of the mean levels. A carrier counts as spread if under about half of it lies in a sphere of 15 atoms' volume. So small a cell can't hold a shallow, hydrogen-like state. A state with no unpaired electron is spin-restricted. Each method has its own state of each charge, which is the lowest that it found, except that one with a spread carrier has to be 0.7 eV lower to count, and one with a carrier trapped elsewhere 0.5 eV. Charges that weren't tried can be lower, as the film itself can trap further carriers. A bond is any contact within 0.45 Å of the covalent radii's sum that no third atom bridges at over 80°. Formation energies have the Fermi level at the method's own valence edge, and exchange atoms with graphite and O₂ molecules. They leave out what the glass itself gained, where undoing the defect shows a gain. An atom's spin or share is that in its Voronoi cell.", "charges_tried": ["+2", "+1", "0", "−1", "−2"], "site": "2 of 6", "place_angstrom": [7.79, 3.33, 7.94], "bonds_of_the_O_that_was_there_in_r2scan": "In at 2.10, In at 2.11, In at 2.12 Å", "the_host_cells_atoms_by_number_of_bonds_in_r2scan": {"In": {"5": 19, "6": 22, "7": 1}, "O": {"3": 18, "4": 45}}, "structure_before_relaxing_made_from_the_r2scan_host": {"lattice_angstrom": [[11.011, 0.068, -0.165], [0.068, 11.144, -0.133], [-0.165, -0.133, 11.095]], "positions_angstrom": {"In1": [7.03, -0.02, 6.07], "In2": [4.35, 1.04, 2.38], "In3": [1.5, 3.74, 6.11], "In4": [4.07, 0.59, 5.66], "In5": [9.76, 1.9, 5.85], "In6": [2.06, 3.99, 1.46], "In7": [8.96, 6.76, 9.19], "In8": [4.43, 3.68, 4.16], "In9": [1.28, 1.37, 3.25], "In10": [10.32, 9.56, 10.02], "In11": [4.22, 0.92, 9.65], "In12": [7.34, 2.62, 3.41], "In13": [8.69, 1.76, 9.04], "In14": [-0.02, 4.13, 9.11], "In15": [7.25, 8.34, 1.1], "In16": [4.7, 8.83, 3.57], "In17": [3.18, 4.11, 9.5], "In18": [10.09, 4.4, 3.82], "In19": [7.63, 0.73, 0.72], "In20": [4.25, 5.98, 6.35], "In21": [1.49, 9.85, 4.96], "In22": [9.9, 9.94, 6.85], "In23": [6.92, 6.03, 3.45], "In24": [5.56, 6.45, 9.33], "In25": [1.92, 6.56, 4.07], "In26": [0.68, 6.75, 7.15], "In27": [6.13, 3.58, 0.26], "In28": [6.62, 7.95, 6.31], "In29": [1.81, 6.92, 10.54], "In30": [9.26, 10.92, 3.19], "In31": [5.74, 3.12, 7.5], "In32": [9.79, 3.22, 0.81], "In33": [9.64, 7.81, 4.27], "In34": [10.13, 6.5, 1.19], "In35": [7.06, 9.64, 9.37], "In36": [8.12, 4.97, 6.66], "In37": [1.24, 9.05, 1.87], "In38": [1.43, 0.95, 7.62], "In39": [1.14, 0.89, 10.77], "In40": [4.53, 5.98, 1.22], "In41": [3.15, 8.77, 7.74], "In42": [4.33, 9.76, 0.11], "O43": [5.11, 10.19, 2.05], "O44": [9.52, 5.24, 10.54], "O45": [8.65, 11.01, 9.92], "O46": [2.85, 0.16, 3.95], "O47": [2.54, 7.28, 6.13], "O48": [4.61, 4.86, 8.09], "O49": [2.59, 8.57, 3.64], "O50": [8.52, 7.2, 2.42], "O51": [8.08, 10.14, 1.71], "O52": [0.18, 7.49, 3.02], "O53": [2.35, 1.99, 9.32], "O54": [5.53, 1.05, 7.16], "O55": [5.88, -0.08, 10.57], "O56": [8.72, 9.61, 4.87], "O57": [3.71, 6.19, 10.29], "O58": [3.35, 0.65, 0.51], "O59": [6.16, 1.99, 1.69], "O60": [5.39, 7.1, 4.83], "O61": [9.91, 8.45, 8.28], "O62": [7.83, 2.53, 10.87], "O63": [9.98, 5.62, 7.68], "O64": [8.27, 4.38, 2.69], "O65": [6.4, 5.63, 0.02], "O66": [8.12, 6.62, 5.2], "O67": [0.27, 2.66, 4.56], "O68": [1.69, 4.87, 7.91], "O69": [3.0, 2.7, 2.93], "O70": [0.55, 10.55, 0.57], "O71": [0.06, 2.7, 7.42], "O72": [5.48, 9.96, 5.2], "O73": [7.41, 9.51, 7.35], "O74": [1.59, 7.82, 8.71], "O75": [5.72, 7.46, 2.23], "O76": [2.99, 4.85, 5.04], "O77": [5.36, 1.8, 4.26], "O78": [8.74, 3.63, 5.21], "O79": [0.32, 10.54, 3.27], "O80": [2.81, 2.13, 6.41], "O81": [2.68, 5.85, 2.25], "O82": [4.92, 7.66, 7.63], "O83": [0.08, 0.13, 6.09], "O84": [0.31, 5.56, 5.18], "O85": [8.73, 0.65, 7.25], "O86": [5.87, 4.4, 5.75], "O87": [5.76, 8.32, 10.48], "O88": [10.94, 4.69, 1.92], "O89": [8.12, 1.07, 4.62], "O90": [10.43, 2.46, 10.0], "O91": [9.04, 1.66, 2.17], "O92": [0.21, 7.83, 0.25], "O93": [3.97, 3.93, 0.47], "O94": [3.68, 10.12, 9.2], "O95": [0.08, 8.41, 5.86], "O96": [0.82, 2.22, 1.38], "O97": [8.41, 8.28, 10.51], "O98": [1.36, 4.76, 10.62], "O99": [7.26, 6.47, 7.96], "O100": [0.39, 10.95, 8.88], "O101": [2.91, 8.42, 0.78], "O102": [5.14, 2.74, 9.5], "O103": [5.55, 4.65, 2.72], "O104": [2.72, 10.44, 6.56], "C105": [7.79, 3.33, 7.94]}}, "gap_in_hse06_ev": 2.09, "gap_in_r2scan_ev": 1.08, "levels": [{"charges": "+2/+1", "above_valence_edge_in_hse06_ev": null, "below_conduction_edge_in_hse06_ev": null, "notes_on_hse06": ["Here there is no value, as a carrier is spread over the cell at charge +1."]}, {"charges": "+1/0", "above_valence_edge_in_hse06_ev": null, "below_conduction_edge_in_hse06_ev": null, "notes_on_hse06": ["Here there is no value, as a carrier is spread over the cell at charge +1 and 0."]}, {"charges": "0/−1", "above_valence_edge_in_hse06_ev": null, "below_conduction_edge_in_hse06_ev": null, "notes_on_hse06": ["Here there is no value, as a carrier is spread over the cell at charge 0."]}, {"charges": "−1/−2", "above_valence_edge_in_hse06_ev": 2.68, "below_conduction_edge_in_hse06_ev": -0.59, "above_valence_edge_in_r2scan_ev": 1.93, "notes_on_hse06": ["Here it lies above the conduction edge, so charge −2 is at best metastable."]}], "vertical_levels": [{"from_charge": "−1", "to_charge": "0", "above_valence_edge_in_hse06_ev": 1.12, "below_conduction_edge_in_hse06_ev": 0.98}, {"from_charge": "−2", "to_charge": "−1", "above_valence_edge_in_hse06_ev": 1.61, "below_conduction_edge_in_hse06_ev": 0.48}], "states_in_hse06": [{"charge": "+2", "unpaired_electrons": 0, "carriers": "some trapped elsewhere in the film", "lowest_of_the_charges_tried_at_fermi_levels": "throughout the gap", "formation_energy_in_r2scan_ev": 1.77, "correction_included_in_hse06_ev": 0.57, "bonds_of_the_added_C": "O at 1.27, O at 1.28, In at 2.32 Å", "new_bonds_between_anions": ["O62–C105 at 1.27 Å", "O102–C105 at 1.28 Å"], "shortest_new_or_shortened_unbridged_contacts_between_the_films_cations": ["In31–In36 at 2.74 Å"], "trapped_pairs": [{"what": "a pair of electrons", "mainly_on": [{"atom": "In31", "share": 0.22, "from_the_added_atom_angstrom": 3.0, "bonds": "O at 2.12, O at 2.15, O at 2.25, O at 2.36, In at 2.74 Å"}, {"atom": "In36", "share": 0.19, "from_the_added_atom_angstrom": 4.0, "bonds": "O at 2.13, O at 2.16, O at 2.18, O at 2.32, In at 2.74 Å"}, {"atom": "O86", "share": 0.11, "from_the_added_atom_angstrom": 5.1, "bonds": "In at 2.14, In at 2.15, In at 2.25, In at 2.50 Å"}]}], "other_minima": [{"uncorrected_energy_over_this_in_hse06_ev": 0.77, "unpaired_electrons": 0, "carriers": "on or beside the defect"}], "unpaired_electrons_tried_in_either_method": [0, 2], "starts": {"HSE06": 3, "r²SCAN": 14}, "largest_force_ev_per_angstrom": 0.028, "relaxed_positions_of_atoms_that_moved_over_0.15_angstrom": {"In1": [6.9, 0.11, 6.12], "In4": [3.98, 0.72, 5.64], "In8": [4.35, 3.8, 4.06], "In10": [10.48, 9.59, 10.08], "In11": [4.46, 0.9, 9.36], "In13": [9.3, 1.36, 9.02], "In15": [7.28, 8.02, 1.09], "In16": [4.71, 8.97, 3.63], "In19": [7.54, 0.46, 0.83], "In22": [9.73, 9.85, 6.65], "In23": [6.68, 6.13, 3.74], "In27": [6.11, 3.86, 0.75], "In29": [1.77, 6.97, 10.41], "In30": [9.22, 10.74, 3.17], "In31": [6.06, 3.32, 7.25], "In32": [9.97, 2.97, 1.0], "In33": [9.64, 7.65, 4.23], "In35": [7.23, 9.55, 9.41], "In39": [1.46, 0.91, 10.8], "In40": [4.37, 6.44, 1.08], "O44": [9.6, 5.37, 10.42], "O45": [8.78, 10.9, 10.12], "O48": [4.68, 4.68, 8.11], "O50": [8.54, 6.88, 2.49], "O51": [7.94, 9.88, 1.81], "O53": [2.64, 2.0, 9.21], "O54": [5.37, 1.28, 7.29], "O55": [5.99, -0.06, 10.39], "O56": [8.69, 9.46, 4.8], "O57": [3.66, 6.23, 10.1], "O58": [3.61, 0.75, 0.4], "O60": [5.35, 7.34, 4.93], "O61": [9.79, 8.69, 8.33], "O62": [7.81, 2.94, 10.96], "O64": [8.64, 3.9, 2.36], "O65": [6.32, 5.87, 0.17], "O70": [1.01, 10.43, 0.46], "O71": [-0.11, 2.68, 7.48], "O72": [5.38, 10.21, 5.21], "O74": [1.47, 7.93, 8.64], "O77": [5.33, 1.92, 4.35], "O80": [2.58, 2.09, 6.32], "O81": [3.03, 5.67, 2.46], "O86": [5.65, 4.7, 5.51], "O88": [11.17, 4.69, 1.91], "O90": [10.53, 2.58, 10.15], "O91": [9.13, 1.25, 1.95], "O93": [4.07, 3.95, 0.32], "O96": [0.99, 2.14, 1.4], "O100": [0.3, 11.27, 9.02], "O101": [3.07, 8.25, 0.77], "O102": [6.23, 2.75, 9.54], "O103": [5.98, 4.41, 2.83], "C105": [7.47, 2.54, 9.8]}}, {"charge": "+1", "unpaired_electrons": 1, "carriers": "some spread over the cell", "bonds_of_the_added_C": "O at 1.27, O at 1.28, In at 2.32 Å", "new_bonds_between_anions": ["O62–C105 at 1.27 Å", "O102–C105 at 1.28 Å"], "shortest_new_or_shortened_unbridged_contacts_between_the_films_cations": ["In31–In36 at 2.72 Å"], "atoms_with_most_spin": [{"atom": "In31", "spin": 0.03, "from_the_added_atom_angstrom": 3.0, "bonds": "O at 2.12, O at 2.15, O at 2.26, O at 2.38, In at 2.73 Å"}], "other_minima": [{"uncorrected_energy_over_this_in_hse06_ev": 0.77, "unpaired_electrons": 1}], "unpaired_electrons_tried_in_either_method": [1, 3], "starts": {"HSE06": 3, "r²SCAN": 16}, "largest_force_ev_per_angstrom": 0.034, "relaxed_positions_of_atoms_that_moved_over_0.15_angstrom": {"In1": [6.9, 0.11, 6.12], "In4": [3.98, 0.72, 5.64], "In8": [4.34, 3.81, 4.05], "In10": [10.48, 9.58, 10.08], "In11": [4.46, 0.9, 9.36], "In13": [9.29, 1.36, 9.02], "In15": [7.28, 8.01, 1.1], "In16": [4.72, 8.97, 3.63], "In19": [7.54, 0.45, 0.84], "In22": [9.73, 9.85, 6.65], "In23": [6.68, 6.13, 3.74], "In27": [6.11, 3.85, 0.74], "In29": [1.77, 6.97, 10.4], "In30": [9.22, 10.74, 3.17], "In31": [6.06, 3.32, 7.25], "In32": [9.97, 2.97, 1.0], "In33": [9.64, 7.65, 4.24], "In35": [7.22, 9.55, 9.41], "In39": [1.46, 0.91, 10.79], "In40": [4.37, 6.45, 1.08], "O44": [9.59, 5.36, 10.42], "O45": [8.77, 10.9, 10.12], "O48": [4.68, 4.69, 8.11], "O50": [8.53, 6.87, 2.5], "O51": [7.93, 9.87, 1.82], "O53": [2.63, 2.0, 9.21], "O54": [5.38, 1.28, 7.29], "O55": [5.99, -0.06, 10.4], "O56": [8.68, 9.45, 4.81], "O57": [3.66, 6.22, 10.1], "O58": [3.61, 0.75, 0.4], "O60": [5.35, 7.34, 4.94], "O61": [9.79, 8.68, 8.33], "O62": [7.81, 2.95, 10.96], "O64": [8.64, 3.89, 2.36], "O65": [6.32, 5.87, 0.18], "O70": [1.01, 10.42, 0.45], "O71": [-0.11, 2.68, 7.47], "O72": [5.37, 10.21, 5.21], "O73": [7.3, 9.61, 7.35], "O74": [1.47, 7.94, 8.64], "O77": [5.32, 1.92, 4.34], "O80": [2.57, 2.09, 6.31], "O81": [3.04, 5.65, 2.46], "O86": [5.64, 4.69, 5.51], "O88": [11.17, 4.68, 1.9], "O90": [10.53, 2.58, 10.15], "O91": [9.14, 1.24, 1.94], "O93": [4.06, 3.93, 0.31], "O96": [0.98, 2.13, 1.39], "O99": [7.27, 6.58, 8.07], "O100": [0.29, 11.26, 9.01], "O101": [3.07, 8.24, 0.77], "O102": [6.22, 2.74, 9.55], "O103": [5.98, 4.41, 2.83], "C105": [7.46, 2.54, 9.8]}}, {"charge": "0", "unpaired_electrons": 0, "carriers": "some spread over the cell", "bonds_of_the_added_C": "O at 1.27, O at 1.28, In at 2.33 Å", "new_bonds_between_anions": ["O62–C105 at 1.27 Å", "O102–C105 at 1.28 Å"], "shortest_new_or_shortened_unbridged_contacts_between_the_films_cations": ["In31–In36 at 2.72 Å"], "other_minima": [{"uncorrected_energy_over_this_in_hse06_ev": 2.11, "unpaired_electrons": 0, "carriers": "on or beside the defect"}], "unpaired_electrons_tried_in_either_method": [0, 2], "starts": {"HSE06": 2, "r²SCAN": 18}, "largest_force_ev_per_angstrom": 0.031, "relaxed_positions_of_atoms_that_moved_over_0.15_angstrom": {"In1": [6.9, 0.11, 6.11], "In4": [3.98, 0.73, 5.64], "In8": [4.34, 3.81, 4.04], "In10": [10.47, 9.58, 10.08], "In11": [4.45, 0.91, 9.35], "In13": [9.29, 1.36, 9.02], "In15": [7.28, 8.01, 1.1], "In16": [4.72, 8.98, 3.63], "In19": [7.53, 0.44, 0.84], "In22": [9.73, 9.86, 6.65], "In23": [6.69, 6.12, 3.75], "In27": [6.1, 3.85, 0.74], "In29": [1.76, 6.97, 10.4], "In30": [9.22, 10.73, 3.17], "In31": [6.07, 3.32, 7.25], "In32": [9.97, 2.96, 1.01], "In33": [9.63, 7.65, 4.24], "In35": [7.21, 9.55, 9.42], "In39": [1.45, 0.91, 10.79], "In40": [4.37, 6.46, 1.08], "O44": [9.58, 5.35, 10.42], "O45": [8.77, 10.9, 10.12], "O48": [4.68, 4.69, 8.11], "O50": [8.52, 6.86, 2.5], "O51": [7.93, 9.87, 1.82], "O53": [2.62, 2.0, 9.2], "O54": [5.37, 1.29, 7.29], "O55": [5.98, -0.06, 10.4], "O56": [8.67, 9.45, 4.82], "O57": [3.66, 6.22, 10.1], "O58": [3.61, 0.75, 0.39], "O60": [5.35, 7.34, 4.94], "O61": [9.79, 8.68, 8.33], "O62": [7.81, 2.96, 10.96], "O64": [8.63, 3.89, 2.36], "O65": [6.31, 5.87, 0.18], "O70": [1.01, 10.42, 0.44], "O71": [-0.12, 2.69, 7.47], "O72": [5.37, 10.21, 5.21], "O73": [7.29, 9.62, 7.36], "O74": [1.47, 7.95, 8.64], "O77": [5.32, 1.93, 4.34], "O80": [2.57, 2.1, 6.31], "O81": [3.05, 5.64, 2.46], "O86": [5.65, 4.69, 5.5], "O88": [11.17, 4.68, 1.9], "O90": [10.52, 2.57, 10.15], "O91": [9.14, 1.23, 1.93], "O93": [4.06, 3.91, 0.3], "O96": [0.98, 2.13, 1.39], "O99": [7.27, 6.58, 8.07], "O100": [0.28, 11.26, 9.0], "O101": [3.06, 8.24, 0.77], "O102": [6.21, 2.74, 9.56], "O103": [5.98, 4.41, 2.82], "C105": [7.45, 2.55, 9.8]}}, {"charge": "−1", "unpaired_electrons": 1, "carriers": "on or beside the defect", "formation_energy_in_r2scan_ev": 8.72, "correction_included_in_hse06_ev": 0.07, "bonds_of_the_added_C": "In at 2.11, In at 2.13, In at 2.14 Å", "atoms_with_most_spin": [{"atom": "C105", "spin": 0.85}], "other_minima": [{"uncorrected_energy_over_this_in_hse06_ev": 0.29, "unpaired_electrons": 1}], "unpaired_electrons_tried_in_either_method": [1], "starts": {"HSE06": 2, "r²SCAN": 19}, "largest_force_ev_per_angstrom": 0.014, "relaxed_positions_of_atoms_that_moved_over_0.15_angstrom": {"In1": [6.94, 0.01, 6.19], "In33": [9.72, 7.64, 4.29], "In36": [8.3, 5.0, 6.71], "O56": [8.76, 9.44, 4.84], "O61": [9.85, 8.59, 8.31], "O63": [10.1, 5.76, 7.68], "O76": [2.84, 4.84, 4.98], "O84": [0.09, 5.72, 5.03], "O86": [5.63, 4.38, 5.68], "O100": [0.51, 10.99, 8.97]}}, {"charge": "−2", "unpaired_electrons": 0, "formation_energy_in_r2scan_ev": 10.66, "correction_included_in_hse06_ev": 0.3, "bonds_of_the_added_C": "In at 2.10, In at 2.17, In at 2.20, In at 2.23 Å", "unpaired_electrons_tried_in_either_method": [0], "starts": {"HSE06": 1, "r²SCAN": 10}, "largest_force_ev_per_angstrom": 0.014, "relaxed_positions_of_atoms_that_moved_over_0.15_angstrom": {"In5": [9.48, 2.01, 6.08], "In6": [2.15, 4.12, 1.48], "In7": [8.98, 6.65, 9.38], "In8": [4.28, 3.9, 3.96], "In9": [1.16, 1.5, 3.33], "In10": [10.5, 9.56, 10.03], "In11": [4.44, 0.79, 9.2], "In12": [7.19, 2.68, 3.41], "In15": [7.31, 8.3, 1.36], "In17": [3.3, 4.01, 9.5], "In18": [10.15, 4.51, 3.64], "In20": [4.09, 5.91, 6.37], "In22": [10.01, 9.98, 6.95], "In23": [6.91, 6.0, 3.85], "In25": [1.78, 6.52, 3.88], "In27": [6.14, 3.4, 0.15], "In28": [6.55, 7.82, 6.56], "In30": [9.2, 11.01, 3.35], "In31": [5.94, 3.2, 7.36], "In33": [9.65, 7.82, 4.43], "In35": [7.3, 9.6, 9.39], "In36": [8.41, 5.06, 6.7], "In39": [1.32, 1.03, 10.88], "In40": [4.81, 5.88, 1.21], "O44": [9.81, 5.06, 10.47], "O45": [8.77, 10.92, 10.13], "O50": [8.44, 7.12, 2.85], "O52": [0.08, 7.8, 3.01], "O53": [2.44, 1.85, 9.25], "O54": [5.37, 1.09, 7.16], "O61": [9.27, 8.66, 8.59], "O62": [7.84, 2.39, 10.81], "O63": [10.13, 5.81, 7.8], "O64": [9.1, 4.64, 1.88], "O65": [6.47, 5.44, -0.06], "O66": [8.11, 6.79, 5.57], "O67": [0.08, 2.78, 4.63], "O70": [0.71, 10.64, 0.52], "O72": [5.37, 10.15, 5.01], "O73": [6.76, 9.59, 7.44], "O76": [2.71, 4.85, 5.04], "O77": [5.2, 1.93, 4.18], "O78": [8.24, 4.25, 4.51], "O79": [0.25, 10.69, 3.24], "O80": [2.68, 2.04, 6.34], "O81": [3.3, 5.63, 2.6], "O82": [4.77, 7.52, 7.71], "O83": [-0.03, 0.27, 6.04], "O84": [-0.02, 5.87, 5.15], "O85": [8.61, 0.37, 7.4], "O86": [5.49, 4.47, 5.61], "O87": [6.02, 8.32, 10.54], "O88": [11.66, 5.3, 2.31], "O89": [8.0, 1.18, 4.73], "O90": [10.55, 2.29, 9.98], "O91": [8.91, 1.71, 2.26], "O95": [0.1, 8.52, 6.01], "O96": [0.75, 2.41, 1.45], "O97": [8.62, 7.61, 11.16], "O98": [1.54, 4.71, 10.59], "O99": [7.29, 6.46, 8.16], "O100": [0.35, 10.71, 8.67], "O103": [5.97, 4.47, 2.77], "C105": [8.11, 3.13, 7.45]}}]}